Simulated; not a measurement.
{"formula": "Ta2VO6", "space_group": "P4_2/mnm", "property": "electric field gradients and quadrupole couplings", "method": {"name": "r²SCAN+U (U = 1 eV on V)", "program": "dft", "known_error": "In our tests on 74 crystals, none a known magnet or with a U, 83 quadrupole couplings lay typically 10% from the measured ones, but small ones can be far off, and in four salts with nearly degenerate d orbitals Fe's Mössbauer splittings were mostly 1.6 to 3 times too large."}, "notes": ["The gradients are for atoms at rest. Vzz is the tensor's principal value of largest size. A coupling is the size of eQVzz/h, for the isotope's tabulated quadrupole moment Q (Stone, IAEA, INDC(NDS)-0833, 2021). A site's number counts its element's sites in the structure's order.", "Spin–orbit coupling is left out, which can move the gradients at and beside Ta. In our tests it moved some heavy elements' by next to nothing, and Bi's in Bi₂Se₃ by over half.", "The gradients are those of the magnetic state, whose order, uneven filling of the orbitals or slight distortion can give a site a gradient or an asymmetry that the structure's symmetry forbids. Where it makes a site's atoms differ, the largest is given. An NQR line leaves out the hyperfine field of that order, which would split it.", "The remaining notes are on the crystal's structure and ground state.", "In our tests on oxides, the gap in r²SCAN with a U missed measured ones by 0.5 eV on average, and was about as often too wide as too narrow.", "r²SCAN+U can choose the wrong magnetic order, or give one to a crystal that really has none."], "caution": "The crystal's structure or ground state is in some doubt; see the notes after the results.", "values": {"sites": {"Ta": {"Vzz_1e21_V_per_m2": -6.68, "asymmetry": 0.62, "isotope": "181Ta", "quadrupole_coupling_size_MHz": 512, "highest_NQR_line_MHz": 105}, "V": {"Vzz_1e21_V_per_m2": -1.4, "asymmetry": 0.17, "Vzz_axis": "at right angles to c (towards a neighbouring O)", "isotope": "51V", "quadrupole_coupling_size_MHz": 1.77, "highest_NQR_line_MHz": 0.377}, "O1": {"Vzz_1e21_V_per_m2": 1.81, "asymmetry": 0.64, "isotope": "17O", "quadrupole_coupling_size_MHz": 1.12, "highest_NQR_line_MHz": 0.314}, "O2": {"Vzz_1e21_V_per_m2": -3.0, "asymmetry": 0.68, "isotope": "17O", "quadrupole_coupling_size_MHz": 1.86, "highest_NQR_line_MHz": 0.518}}}, "structure": {"cell": {"a": 4.778, "c": 9.149}, "sites": [["Ta", "4e", 0, 0, 0.3306], ["V", "2a", 0, 0, 0], ["O", "4f", 0.313, 0.313, 0], ["O", "8j", 0.2951, 0.2951, 0.3233]], "relaxed_in": "r²SCAN+U (U = 1 eV on V)", "starting_structure": "a measured one from the Crystallography Open Database"}, "ground_state": {"method": "r²SCAN+U", "program": "dft", "energy_above_hull_meV_per_atom": 0, "magnetic_order": "antiferromagnetic"}, "notes_on_the_results": {"notes": ["By Löwdin's projections, V's d orbitals hold 3.50 electrons, and dxy + dx²−y² − (dxz + dyz)/2 − dz² is −0.04, with z along the axis of Vzz. These counts move charge from anions to cations, so they compare only between sites with like neighbours, and to about 0.03 electron. A positive imbalance makes Vzz more positive, but uneven p orbitals, which aren't counted, often outweigh it.", "The remaining notes are on the crystal's structure and ground state.", "Its volume ends 5% larger than in the measured structure from which it began, which is beyond the usual error.", "The lowest calculated mixture of competing phases rests on the fitted energy of V, with which that metal's compounds are usually off by 0.1 eV for each of its atoms, and seldom by over 0.3. Alloys and other metal-rich compounds of V are left out in r²SCAN+U, and one of them might lower the mixture."]}, "run_times": {"this_property": ["r²SCAN+U single point with electric field gradients (36 atoms, 96 k-points, spin-polarised): 47 s on 16 vCPUs (Intel Xeon).", "r²SCAN+U single point (36 atoms, 96 k-points, spin-polarised): 43 s on 16 vCPUs (AMD EPYC).", "Together these used 24 vCPU-minutes."]}}